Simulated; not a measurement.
{"formula": "Cs2CdBiH", "space_group": "P2_1/m", "property": "relaxed structure and formation energy", "method": {"name": "r²SCAN+rVV10", "program": "dft"}, "notes": ["A learned potential took the relaxation's first steps, and DFT finished it. No distortion of lower symmetry was looked for, except any that an order of spins or orbitals brings, so the crystal may be unstable against one.", "The values with spin–orbit coupling rest on a further run, with no atom moved. All the others leave it out.", "The hull is built from a list of measured and predicted phases of these elements, in the same method. Most of those were relaxed by a learned potential and then loosely by DFT, which in a few left the potential's cell as it was.", "Without spin–orbit coupling, which lowers free atoms of Tl, Pb, Bi and Po, the cohesive energy is too high.", "The formation energy leaves out zero-point energy, which matters with so much hydrogen.", "A label such as Cs1 counts that element's sites, in the structure's order.", "The formation energy is relative to bcc Cs, hcp Cd, rhombohedral Bi and H₂ molecules.", "Our list of phases has no other structure of this formula, so none was compared.", "Without spin–orbit coupling, the gap in r²SCAN+rVV10 of a compound of Pb, Bi or Po can be far wider than the real one, as it is in PbTe and Bi₂Te₃.", "With spin–orbit coupling a gap in r²SCAN+rVV10 is usually too narrow, so it needn't be nearer the real one than the gap without."], "values": {"formation_energy_eV_per_atom": -0.392, "energy_above_hull_meV_per_atom": 19, "cohesive_energy_eV_per_atom": 1.95, "band_gap_eV": 1.31, "gap_is_direct": false, "least_direct_gap_eV": 1.37, "density_g_per_cm3": 5.07, "volume_Å3_per_atom": 38.51, "magnetic_order": "none", "formation_energy_with_spin_orbit_eV_per_atom": -0.386, "band_gap_with_spin_orbit_eV": 1.12, "least_direct_gap_with_spin_orbit_eV": 1.12, "dimensions_of_bonding": 3, "is_polar": false, "nearest_neighbours_Å": {"Cd–H": 1.87, "Cd–Bi": 2.86, "Cs–H": 3.15}, "neighbours": {"Cs1": "2 H at 3.40 Å (92° apart), 3 Cd (2 at 3.89 and 1 at 3.95 Å) and 4 Bi (2 at 3.98, 1 at 4.04 and 1 at 4.19 Å)", "Cs2": "3 H (1 at 3.15 and 2 at 3.33 Å), 3 Cd (2 at 3.85 and 1 at 3.89 Å) and 3 Bi (2 at 3.96 and 1 at 4.09 Å)", "Cd": "1 H at 1.87 Å, 2 Bi at 2.86 Å (Bi–Cd–Bi 117°) and 6 Cs (2 at 3.85, 3 at 3.89 and 1 at 3.95 Å)", "Bi": "2 Cd at 2.86 Å (117° apart) and 7 Cs at 3.96 to 4.19 Å", "H": "1 Cd at 1.87 Å and 5 Cs (1 at 3.15, 2 at 3.33 and 2 at 3.40 Å) [HCdCs₅ octahedron, angles 85 to 94°]"}, "lowest_mixture_of_other_formulas": [{"formula": "Cs4CdBi2", "space_group": "R-3m", "share_of_atoms": 0.35, "formation_energy_eV_per_atom": -0.51, "structure_is_from": "OQMD"}, {"formula": "Cs2CdH4", "space_group": "Pnma", "share_of_atoms": 0.35, "formation_energy_eV_per_atom": -0.279, "structure_is_by_analogy": true}, {"formula": "CsCdBi", "space_group": "P4/nmm", "share_of_atoms": 0.3, "formation_energy_eV_per_atom": -0.449, "structure_is_from": "OQMD"}], "energy_above_that_mixture_meV_per_atom": 19}, "structure": {"cell": {"a": 7.923, "b": 4.874, "c": 10.491, "beta": 108.08}, "sites": [["Cs", "2e", 0.1911, 0.25, 0.3981], ["Cs", "2e", 0.2076, 0.25, 0.9608], ["Cd", "2e", 0.5451, 0.25, 0.7591], ["Bi", "2e", 0.6548, 0.25, 0.287], ["H", "2e", 0.7933, 0.25, 0.8234]], "relaxed_in": "r²SCAN+rVV10", "before_relaxation": {"source": "a calculated one from the Alexandria database", "space_group": "P2_1/m", "cell": {"a": 8.054, "b": 4.94, "c": 11.068, "beta": 109.61}, "sites": [["Cs", "2e", 0.1978, 0.25, 0.4023], ["Cs", "2e", 0.2172, 0.25, 0.9561], ["Cd", "2e", 0.5497, 0.25, 0.761], ["Bi", "2e", 0.6545, 0.25, 0.2886], ["H", "2e", 0.7989, 0.25, 0.8293]]}}, "notes_on_the_results": {"notes": ["No moments survive from a start with parallel spins.", "The band gap is indirect, from a point near k = (0.47, 0.38, 0) to the zone-boundary point k = (0.5, 0, 0). The least direct gap lies at the zone-boundary point k = (0.5, 0, 0). Here k is in the reciprocal axes of the conventional cell."], "on_the_method": {"known_error": "On compounds with a large volume per atom in our tests, it missed measured formation enthalpies by 0.06 eV per atom and volumes by 1.7% on average. Its competing phases and elements may have used any of our builds. Put on one zero, their energies agreed within 0.13 meV per atom in nine of ten, but about one magnetic run in fifty ended in another state."}}, "run_times": {"relaxation_and_ground_state": ["The learned potential PET-MAD, first guess at the structure, which DFT may not use (10 atoms): 14 s on 4 vCPUs (AMD EPYC).", "r²SCAN+rVV10 single point, 2 runs (10 atoms): 12 s (18 k-points) and 19 s (24 k-points, spin-polarised) on 4 vCPUs (Intel Xeon).", "r²SCAN+rVV10 relaxation, 2 runs (10 atoms): 7 s (96 k-points, 2 steps) and 14 s (24 k-points, 8 steps) on 16 vCPUs.", "r²SCAN+rVV10 single point with band energies, 2 runs (10 atoms, 24 k-points): 6 s (bands at 81 k-points) and 9 s (bands at 56 k-points) on 16 vCPUs.", "r²SCAN+rVV10 single point with band energies (10 atoms, 24 k-points, bands at 17 k-points): 24 s on 4 vCPUs (Intel Xeon).", "r²SCAN+rVV10+SOC single point with band energies, 2 runs (10 atoms, 18 k-points): 14 s (bands at 13 k-points) and 20 s (with a search for the band edges over many further k-points) on 16 vCPUs (Intel Xeon).", "Together these used 23 vCPU-minutes."]}}